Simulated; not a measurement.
{"material": "amorphous Si₇₈Mg₁₄Ge₈ oxide", "family": "silicate glasses and oxynitrides", "design": {"base": "Si", "second": "Mg", "second_percent": 14, "third": "Ge", "third_percent": 8, "fourth": null, "fourth_percent": 0, "nitrogen": 0}, "nominal_atomic_percent": {"Ge": 2.8, "Mg": 4.9, "O": 65.03, "Si": 27.27}, "method": "One cell of this glass, which learned potentials quenched from the melt and DFT then relaxed. One cell's values scatter about the glass's. Springs kept the hot anions from pairing. So fast a quench leaves more disorder than a real glass has, and the composition may really crystallise or unmix. VASP then calculated the cells in r²SCAN+rVV10 at one k-point, without spin. A cell counts as relaxed if no force is over 0.15 eV/Å. A learned potential proposes how the ions follow a strain or a field, and directions in which it slides are pinned. That can leave one cell's modulus a fifth too high. The moduli are Voigt's averages, an upper bound. Neighbours are counted within 1.32 times the cation's usual distance to its three nearest anions, and their means are over the cations. The mean bond length averages each kind of bond's median. The formation energy is from the elements' crystals and molecules, whose runs had their own cutoff and k-meshes, with no correction. The electrons' responses are plain r²SCAN's. The spectrum is of independent electrons on a finer mesh, with the empty bands raised by HSE06's shift. Tauc's line is fitted where α is 30,000 to 200,000 per cm, and no gap is given where it ends well below the cells' lowest transitions. The index is at 633 nm, from ε∞ in a finite field, with that spectrum's dispersion.", "check_against_measurements": {"summary": "Against measurements on dense films and bulk glasses of oxides and oxynitrides, this method's mean error, and its root-mean-square error in a change, were: density 1% low and 5% (45 cases); Young's modulus 18% low and 21% (29 cases); index 1% high and 3% (34 cases); dielectric constant κ 3% low and 37% (76 cases); Tauc gap 13% low and 23% (31 cases, and 1 with no value). Over amorphous materials of all sorts, they were 1% high and 2% for 50 bond lengths, and 1% high and 13% for 53 coordination numbers. No formation energy or thermal conductivity was compared.", "properties": {"density": {"bar": "met", "least_change_taken_as_resolved": "12%"}, "Young's modulus": {"bar": "missed, with an error in a change of 21% (23% among films), against a bar of 11% and 64% for predicting no change", "least_change_taken_as_resolved": "26%"}, "refractive index": {"bar": "missed, with an error in a change of 4.1% among films, against a bar of 3.5% and 19% for predicting no change", "least_change_taken_as_resolved": "7%"}, "dielectric constant κ": {"bar": "missed, with an error in a change of 37% (45% among films), against a bar of 15% and 90% for predicting no change", "least_change_taken_as_resolved": "57%"}, "Tauc gap": {"bar": "missed, with an error in a change of 23%, against a bar of 9% and 39% for predicting no change", "least_change_taken_as_resolved": "26%"}, "mean bond length": {"bar": "missed, with an error in a change of 2.7% among films, against a bar of 2% and 22% for predicting no change", "least_change_taken_as_resolved": "4%"}, "mean coordination number": {"bar": "missed, with an error in a change of 13% (15% among films), against a bar of 10% and 69% for predicting no change", "least_change_taken_as_resolved": "17%"}}}, "atoms_in_the_cell": {"Ge": 3, "Mg": 5, "O": 65, "Si": 27}, "density_g_per_cm3": 2.621, "youngs_modulus_gpa": 73.493, "mean_coordination": 4.086, "mean_bond_length_angstrom": 1.696, "formation_energy_ev_per_atom": -2.846, "static_dielectric_constant": 5.267, "refractive_index": 1.537, "tauc_gap_ev": 5.289, "bulk_modulus_gpa": 47.116, "shear_modulus_gpa": 29.634, "electronic_dielectric_constant": 2.334, "hse06_gap_between_levels_at_gamma_ev": 5.291, "failures": [], "structure_from_the_learned_potential": {"cubic_cell_side_angstrom": 11.091, "positions_angstrom": {"Ge": [[10.664, 9.158, 3.441], [6.546, 2.918, 9.065], [10.46, 6.234, 4.559]], "Mg": [[4.65, 0.22, 1.351], [8.017, 1.399, 1.619], [6.479, 3.958, 6.136], [6.795, 11.048, 4.232], [7.818, 7.758, 3.401]], "O": [[0.775, 2.041, 7.643], [1.0, 6.189, 10.451], [6.991, 6.572, 2.317], [10.168, 2.265, 2.252], [5.744, 4.348, 4.162], [7.686, 8.003, 5.436], [7.417, 4.415, 8.765], [1.785, 6.176, 1.805], [5.376, 4.716, 1.563], [0.755, 1.041, 10.21], [3.07, 0.342, 0.394], [5.379, 3.141, 10.352], [5.026, 0.264, 3.33], [1.012, 4.009, 2.998], [5.304, 6.937, 4.774], [5.169, 9.199, 0.928], [3.261, 4.947, 11.009], [4.225, 4.913, 6.088], [1.348, 10.7, 8.177], [2.542, 0.864, 3.513], [3.379, 5.358, 3.638], [1.932, 10.873, 5.715], [0.425, 3.925, 9.267], [8.544, 0.702, 3.455], [10.139, 7.044, 6.059], [9.651, 5.596, 9.701], [7.556, 5.304, 0.073], [2.861, 2.544, 10.041], [7.765, 10.062, 9.229], [9.783, 8.796, 10.195], [4.076, 4.371, 8.591], [6.61, 0.127, 1.109], [4.348, 1.953, 5.326], [0.023, 0.215, 3.715], [6.196, 0.211, 6.059], [8.085, 3.055, 5.92], [1.874, 4.539, 7.174], [3.217, 9.165, 7.212], [4.597, 8.6, 9.421], [1.084, 6.174, 4.391], [3.398, 6.726, 7.833], [6.99, 2.778, 2.359], [9.526, 4.799, 4.441], [7.64, 1.667, 9.629], [5.621, 8.089, 7.115], [7.786, 7.215, 9.192], [1.5, 2.335, 1.168], [3.829, 0.587, 7.462], [5.787, 2.47, 7.502], [10.345, 2.325, 4.892], [6.877, 5.765, 6.538], [10.303, 9.561, 1.762], [9.167, 8.818, 7.56], [9.916, 7.463, 3.344], [10.445, 4.098, 6.796], [9.875, 0.542, 8.628], [5.544, 6.802, 0.02], [7.912, 8.899, 0.788], [10.786, 4.261, 0.667], [9.115, 0.101, 0.062], [9.758, 9.473, 4.973], [6.93, 9.429, 3.081], [3.078, 7.64, 0.165], [1.322, 9.306, 3.669], [4.302, 2.667, 2.757]], "Si": [[0.397, 0.823, 8.662], [4.055, 1.437, 3.805], [5.095, 1.188, 6.605], [9.512, 3.56, 5.566], [8.044, 5.646, 9.676], [2.101, 1.48, 11.02], [10.993, 5.006, 10.329], [4.218, 8.135, 7.915], [0.612, 3.655, 7.693], [9.964, 1.39, 3.655], [8.584, 8.634, 9.055], [9.202, 8.36, 6.041], [3.336, 5.169, 7.421], [4.635, 5.467, 4.61], [6.363, 7.144, 6.043], [6.669, 9.662, 1.517], [3.877, 3.77, 10.073], [2.326, 6.225, 0.29], [9.352, 9.585, 0.467], [1.549, 10.879, 4.172], [6.396, 5.875, 1.06], [2.606, 10.641, 7.165], [0.32, 3.222, 1.749], [8.574, 0.349, 9.579], [1.839, 5.388, 3.193], [4.599, 8.078, 10.949], [5.686, 3.572, 2.657]]}}, "structure_relaxed_by_dft": {"cubic_cell_side_angstrom": 11.064, "positions_angstrom": {"Ge": [[10.659, 9.127, 3.422], [6.515, 2.914, 9.059], [10.425, 6.204, 4.569]], "Mg": [[4.64, 0.217, 1.344], [8.014, 1.397, 1.6], [6.448, 3.957, 6.147], [6.792, 11.006, 4.236], [7.825, 7.745, 3.376]], "O": [[0.78, 2.028, 7.614], [0.985, 6.187, 10.431], [6.977, 6.559, 2.31], [10.133, 2.252, 2.243], [5.746, 4.333, 4.152], [7.67, 8.006, 5.402], [7.365, 4.415, 8.725], [1.764, 6.17, 1.825], [5.36, 4.707, 1.555], [0.737, 1.043, 10.182], [3.058, 0.331, 0.388], [5.358, 3.128, 10.36], [5.028, 0.26, 3.327], [0.991, 3.995, 3.004], [5.283, 6.925, 4.76], [5.155, 9.177, 0.93], [3.231, 4.932, 11.008], [4.255, 4.884, 6.091], [1.336, 10.655, 8.16], [2.547, 0.869, 3.495], [3.366, 5.316, 3.647], [1.921, 10.86, 5.696], [0.424, 3.917, 9.237], [8.517, 0.674, 3.436], [10.101, 7.026, 6.063], [9.617, 5.585, 9.659], [7.535, 5.282, 0.06], [2.843, 2.536, 10.011], [7.722, 10.049, 9.216], [9.762, 8.776, 10.151], [4.085, 4.371, 8.596], [6.597, 0.133, 1.097], [4.347, 1.959, 5.316], [0.029, 0.206, 3.695], [6.177, 0.195, 6.058], [8.046, 3.035, 5.938], [1.89, 4.516, 7.151], [3.218, 9.143, 7.167], [4.579, 8.595, 9.397], [1.082, 6.151, 4.418], [3.403, 6.712, 7.812], [7.002, 2.781, 2.349], [9.471, 4.779, 4.429], [7.629, 1.682, 9.626], [5.625, 8.072, 7.101], [7.747, 7.21, 9.161], [1.496, 2.331, 1.171], [3.806, 0.593, 7.453], [5.758, 2.46, 7.498], [10.302, 2.308, 4.882], [6.9, 5.762, 6.497], [10.299, 9.53, 1.744], [9.126, 8.826, 7.535], [9.904, 7.431, 3.332], [10.427, 4.094, 6.766], [9.84, 0.541, 8.591], [5.532, 6.785, 0.003], [7.9, 8.879, 0.782], [10.75, 4.249, 0.66], [9.102, 0.106, 0.062], [9.757, 9.451, 4.954], [6.919, 9.401, 3.075], [3.068, 7.627, 0.178], [1.348, 9.276, 3.652], [4.308, 2.662, 2.742]], "Si": [[0.389, 0.813, 8.632], [4.057, 1.438, 3.795], [5.078, 1.182, 6.598], [9.469, 3.543, 5.559], [8.011, 5.64, 9.633], [2.084, 1.472, 10.993], [10.957, 4.998, 10.294], [4.216, 8.124, 7.888], [0.618, 3.642, 7.665], [9.933, 1.372, 3.643], [8.548, 8.625, 9.027], [9.181, 8.354, 6.023], [3.347, 5.152, 7.411], [4.632, 5.446, 4.601], [6.361, 7.138, 6.014], [6.656, 9.642, 1.512], [3.858, 3.762, 10.072], [2.303, 6.219, 0.307], [9.343, 9.56, 0.457], [1.557, 10.851, 4.149], [6.384, 5.863, 1.051], [2.591, 10.613, 7.142], [0.308, 3.214, 1.745], [8.549, 0.357, 9.556], [1.826, 5.37, 3.207], [4.587, 8.064, 10.921], [5.691, 3.567, 2.648]]}}, "run_times": ["melt and quench on the learned potential PET-MAD-S 1.6 (with VASP's single points, to correct its pressure), 6 runs (98 to 100 atoms): 7,437 to 9,885 s each on 4 vCPUs (AMD EPYC).", "r²SCAN+rVV10 relaxation in VASP, 6 runs (98 to 100 atoms): 530 to 1,131 s each on 16 vCPUs (AMD EPYC, Intel Xeon).", "r²SCAN response to a field in VASP, 4 runs (100 atoms): 936 to 1,925 s each on 16 vCPUs (AMD EPYC).", "r²SCAN response to a field in VASP (again, by damped steps, as the Born charges had missed their sum rule), 4 runs (100 atoms): 2,071 to 2,993 s each on 16 vCPUs (AMD EPYC).", "r²SCAN+rVV10 force constants in VASP, 4 runs (100 atoms): 1,185 to 1,568 s each on 16 vCPUs (AMD EPYC).", "r²SCAN+rVV10 elastic constants in VASP, 6 runs (98 to 100 atoms): 1,250 to 2,154 s each on 16 vCPUs (AMD EPYC, Intel Xeon).", "HSE06 levels in VASP, 4 runs (100 atoms): 161 to 259 s each on 16 vCPUs (AMD EPYC, Intel Xeon).", "r²SCAN optical spectrum in VASP, 4 runs (100 atoms): 429 to 936 s each on 16 vCPUs (AMD EPYC)."]}